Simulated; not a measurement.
{"formula": "InN", "space_group": "P6_3mc", "property": "surface energy and work function", "of": {"face": "(0 0 0 1)", "terminations": ["N, with In at 0.69 Å beneath it as cut", "In, with N at 0.69 Å beneath it as cut"]}, "method": {"name": "r²SCAN on a slab", "program": "dft", "known_error": "In our r²SCAN tests, work functions were 0.2 eV too low on average and up to 0.7 (37 faces of 16 crystals), and five elements' mean surface energies within 21% of measurement; compounds' are untested."}, "notes": ["The surface stress is rough: in our test on one face of a metal, it went from 0.8 to 1.9 N/m with the mesh and the thickness.", "The cut breaks 9.2 In–N (2.17 Å) bonds per nm², for the two new faces together.", "The slab's two sides differ, so its energy and stress are their means, and any pair of numbers is in the order of the terminations.", "The slab is bare and stoichiometric. A learned potential (PET-OMat) chose its cut and starting positions, from which r²SCAN relaxed it, with its middle held. A reconstruction may have been missed, and no other thickness was tried."], "caution": "The crystal's structure or ground state is in some doubt; see the notes after the results.", "values": {"mean_surface_energy_J_per_m2": 2.13, "work_function_eV": [6.06, 3.59], "mean_tensile_surface_stress_averaged_over_directions_N_per_m": -1.4, "outer_atoms_move_out_from_slab_middle_A": [{"N": -0.3}, {"In": 0.0}]}, "structure": {"cell": {"a": 3.548, "c": 5.722}, "sites": [["In", "2b", "1/3", "2/3", 0], ["N", "2b", "1/3", "2/3", 0.3794]], "relaxed_in": "r²SCAN", "starting_structure": "a measured one from the Crystallography Open Database", "slab": {"atoms": 12, "thickness_A": 17.2, "surface_cell": {"a": 3.55, "b": 3.55, "gamma": 120.0}}}, "ground_state": {"method": "r²SCAN", "program": "dft", "energy_above_hull_meV_per_atom": 0, "magnetic_order": "none"}, "notes_on_the_results": {"notes": ["The remaining notes are on the crystal's structure and ground state.", "In r²SCAN, a gap as narrow as this crystal's is often half the real one, or less."]}, "run_times": {"this_property": ["The learned potential PET-OMat, first guess at the structure, which DFT may not use (4 atoms): 15 s on 4 vCPUs (Intel Xeon).", "The learned potential PET-OMat, screening and relaxations of candidate slabs, 3 runs (at most 112 atoms): from 24 s (1 face) to 3.0 min (12 faces) on 16 vCPUs, summing to 3.9 min.", "r²SCAN relaxation in a fixed cell, 3 runs (cell with vacuum): from 27 s (12 atoms, 121 k-points, 4 steps) to 98 s (28 atoms, 42 k-points, 4 steps) on 16 vCPUs (AMD EPYC), summing to 2.8 min.", "r²SCAN single point, 2 runs (cell with vacuum): 23 s (20 atoms, 160 k-points) and 44 s (28 atoms, 90 k-points) on 16 vCPUs (AMD EPYC).", "r²SCAN single point, 4 runs: from 7 s (4 atoms, 3,072 k-points) to 37 s (4 atoms, 3,520 k-points) on 4 vCPUs (AMD EPYC), summing to 88 s.", "r²SCAN single point with band energies, 2 runs (cell with vacuum): 61 s (20 atoms, 160 k-points, bands at 37 k-points) and 61 s (28 atoms, 90 k-points, bands at 22 k-points) on 16 vCPUs (AMD EPYC).", "Together these used 2.7 vCPU-hours.", "These runs were for 3 cuts of its faces together."]}}